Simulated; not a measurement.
{"series": "Knocking Hf, kicked with any ligands of its own, off a rearranged form of bare monoclinic HfO₂(001), along the normal, after a modification (9 in the cell, or 8.5 per nm²)", "what_changes": "the modifier, and with it the site", "about": "These values are gathered from the members' own records, and the series may have further members that aren't given here. A pair of members is compared in the methods that have both. The methods disagree on it if two put it in opposite orders, each by more than any stated margin, and it's otherwise too close to tell if one is within that margin. Signs are counted likewise. A percentage is null where the mean size is within the margin. Agreement between methods doesn't show that they're right.", "quantities": [{"quantity": "the least kick that takes it off, in eV"}, {"quantity": "the frozen removal energy, in eV", "methods_and_checks": ["In VASP, on few k-points. The energy to take the kicked atoms far away with every atom frozen, theirs and the slab's, as single points on the r²SCAN structure. The slab and the free atoms are each neutral, and each the lowest that a few starting spins led to. The other methods start from r²SCAN's electronic states, and only rVV10 has long-range dispersion. Nothing relaxes, so it's more than a desorption energy. It can't be measured."], "members": [{"member": "O replaced by 2 F: HfF from atom 83, with 6 bonds to F and O", "note": "Its own record lists doubts.", "r²SCAN": 21.46, "r²SCAN+rVV10": 21.83, "PBEsol": 20.62, "RPBE": 18.54, "HSE06": 21.92}, {"member": "O replaced by S: Hf from atom 81, with 6 bonds to O and S", "note": "Its own record lists doubts.", "r²SCAN": 18.02, "r²SCAN+rVV10": 18.34, "PBEsol": 18.08, "RPBE": 16.14, "HSE06": 18.12}], "agreement": {"margin": 0.1, "all methods": {"on_each_member's_sign": {"agree": 2, "disagree": 0}, "on_each_pair's_order": {"agree": 1, "disagree": 0}}, "r²SCAN+rVV10 against r²SCAN": {"on_each_member's_sign": {"agree": 2, "disagree": 0}, "on_each_pair's_order": {"agree": 1, "disagree": 0}, "mean_difference": 0.345, "mean_absolute_difference_as_percent_of_the_mean_size": 1.7, "mean_absolute_difference_in_changes_between_members_as_percent_of_their_mean_size": 1.5}, "PBEsol against r²SCAN": {"on_each_member's_sign": {"agree": 2, "disagree": 0}, "on_each_pair's_order": {"agree": 1, "disagree": 0}, "mean_difference": -0.39, "mean_absolute_difference_as_percent_of_the_mean_size": 2.3, "mean_absolute_difference_in_changes_between_members_as_percent_of_their_mean_size": 26.2}, "RPBE against r²SCAN": {"on_each_member's_sign": {"agree": 2, "disagree": 0}, "on_each_pair's_order": {"agree": 1, "disagree": 0}, "mean_difference": -2.4, "mean_absolute_difference_as_percent_of_the_mean_size": 12.2, "mean_absolute_difference_in_changes_between_members_as_percent_of_their_mean_size": 30.2}, "HSE06 against r²SCAN": {"on_each_member's_sign": {"agree": 2, "disagree": 0}, "on_each_pair's_order": {"agree": 1, "disagree": 0}, "mean_difference": 0.28, "mean_absolute_difference_as_percent_of_the_mean_size": 1.4, "mean_absolute_difference_in_changes_between_members_as_percent_of_their_mean_size": 10.5}}}]}